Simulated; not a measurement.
{"formula": "Yb3Ga4Ge6", "space_group": "C2/m", "property": "plasma frequency and Fermi velocity", "method": {"name": "r²SCAN", "program": "The DFT code and BoltzTraP2 26.3.1", "known_error": "In our tests on 28 metals, its plasma frequencies missed the measured ones by 13% in the median and were mostly too high, most of all in the magnets Fe and FeSn, at 1.7 and 2.6 times the measured."}, "notes": ["The sums over the Fermi surface are at 300 K, without spin–orbit coupling. The plasma frequency is Drude's, unscreened. All electrons are taken to have one mean free path λ, which isn't calculated. Correlations that make electrons heavier are left out.", "The remaining notes are on the crystal's structure and ground state.", "r²SCAN binds trivalent Yb too weakly, by about 0.6 eV for each Yb atom beyond its usual error, and divalent YbCl₂ by 0.4, in our tests against measurement. It also puts Yb's filled 4f levels too high, which narrows the gap of a compound of divalent Yb or closes it."], "caution": "Some of these results are doubtful; see the notes after them.", "values": {"plasma_frequency_eV": 1.52, "rms_fermi_velocity_1e5_m_per_s": 2.83, "resistivity_times_mean_free_path_1e-16_ohm_m2": 66.9, "lowest_plasma_frequency_eV": 0.81, "highest_plasma_frequency_eV": 2.06, "resistivity_times_mean_free_path_along_best_axis_1e-16_ohm_m2": 38.8, "resistivity_times_mean_free_path_along_worst_axis_1e-16_ohm_m2": 188}, "structure": {"cell": {"a": 23.854, "b": 4.226, "c": 10.701, "beta": 91.12}, "sites": [["Yb", "4i", 0.0229, 0, 0.3392], ["Yb", "4i", 0.1431, 0, 0.6042], ["Yb", "4i", 0.3239, 0, 0.9545], ["Ga", "4i", 0.077, 0, 0.0877], ["Ga", "4i", 0.2582, 0, 0.24], ["Ga", "4i", 0.3621, 0, 0.6191], ["Ga", "4i", 0.4332, 0, 0.2289], ["Ge", "4i", 0.1059, 0, 0.8661], ["Ge", "4i", 0.152, 0, 0.2598], ["Ge", "4i", 0.2095, 0, 0.8589], ["Ge", "4i", 0.2745, 0, 0.4713], ["Ge", "4i", 0.4463, 0, 0.4658], ["Ge", "4i", 0.477, 0, 0.894]], "relaxed_in": "r²SCAN", "starting_structure": "a calculated one from the Materials Project"}, "ground_state": {"method": "r²SCAN", "program": "dft", "energy_above_hull_meV_per_atom": 11, "magnetic_order": "none"}, "notes_on_the_results": {"notes": ["The plasma frequency is 2.06 eV along b, 1.41 at 7° from the normal to the bc plane and 0.81 at 7° from c, with a root mean square of 1.52. On their own k-mesh, these sums have 0.23 states per eV and atom at the Fermi level.", "The resistivity times λ is 38.8 × 10⁻¹⁶ Ω m² along b, 72.7 at 8° from the normal to the bc plane and 188 at 8° from c, with a harmonic mean of 66.9.", "A check of the slopes at some points suggests that the interpolation makes the plasma frequency about 5% too low.", "The remaining notes are on the crystal's structure and ground state.", "Spin–orbit coupling takes the ground state's density of states at the Fermi level from 0.24 to 0.97 per eV per atom. So large a change may come from a sharp peak, and is then unreliable."]}, "run_times": {"this_property": ["r²SCAN single point with band energies, 46 runs (26 atoms, 80 k-points): from 35 s (bands at 46 k-points) to 5.2 min (bands at 320 k-points) on 16 vCPUs, summing to 98 min.", "BoltzTraP2, band interpolation and Boltzmann transport, 5 runs (26 atoms, 44 bands): from 10 s (138 irreducible k-points) to 47 s (2,228 irreducible k-points) on 4 vCPUs (AMD EPYC), summing to 94 s.", "BoltzTraP2, band interpolation and Boltzmann transport, 2 runs (26 atoms, 44 bands): 1.9 min (6,001 irreducible k-points) and 11 min (12,538 irreducible k-points) on 32 vCPUs.", "Together these used 33 vCPU-hours."]}}